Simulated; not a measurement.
{"series": "Core levels of the products of the adsorption of SiBr4 on Ru(0001)", "what_changes": "how the surface is ended", "about": "These values are gathered from the members' own records, and the series may have further members that aren't given here. A pair of members is compared in the methods that have both. The methods disagree on it if two put it in opposite orders, each by more than any stated margin, and it's otherwise too close to tell if one is within that margin. Signs are counted likewise. A percentage is null where the mean size is within the margin. Agreement between methods doesn't show that they're right.", "quantities": [{"quantity": "Si 2p3/2 binding energy from the Fermi level, in eV", "methods_and_checks": ["Plane-wave PAW DFT in VASP 6.6.1, as the difference of total energies with and without a core hole, corrected on a surface for the hole's periodic images. Each functional takes the same structure, which r²SCAN+rVV10 in our DFT code relaxed, mostly from a learned potential's proposal. Each element's binding energies are tied to one measured line, so the functionals' agreement on their size shows little, and it's their changes between members that test them. The runs have a frozen core, and on our test molecules r²SCAN's 2p shifts of Al, Si, P and S were on average 6 to 7% larger than all-electron PySCF's, by up to 0.6 eV, and some metals' were off by as large a share or more. A small shift whose initial- and final-state parts nearly cancel can be off by a larger one. A member with unlike atoms of an element gives the sort that its note names. Unless the quantity names an element, that atom can be of another element from one member to the next, as the one that binds comes first. Outside metals each face has its own zero, its vacuum level, so a change of binding energy between faces includes that of their potentials, and spectra wouldn't show it as it stands. Members can differ in their site and coverage, and their own records have the known errors."], "members": [{"member": "bare Ru(0001)", "note": "2p3/2 of Si in BrSi, bonded to Br, and to 3 Ru of the surface; its sort is unchecked against measurements", "r²SCAN": 99.25, "RPBE": 99.3, "PBEsol": 99.43}, {"member": "Ru(0001), with a quarter layer of O in hcp hollows (2×2)", "note": "2p3/2 of Si in Br2Si, bonded to 2 Br, and to O and Ru of the surface; its sort is unchecked against measurements", "r²SCAN": 100.43, "RPBE": 100.42, "PBEsol": 100.48}], "agreement": {"margin": 0.1, "all methods": {"on_each_member's_sign": {"agree": 2, "disagree": 0}, "on_each_pair's_order": {"agree": 1, "disagree": 0}}, "RPBE against r²SCAN": {"on_each_member's_sign": {"agree": 2, "disagree": 0}, "on_each_pair's_order": {"agree": 1, "disagree": 0}, "mean_difference": 0.02, "mean_absolute_difference_as_percent_of_the_mean_size": 0.0, "mean_absolute_difference_in_changes_between_members_as_percent_of_their_mean_size": 5.1}, "PBEsol against r²SCAN": {"on_each_member's_sign": {"agree": 2, "disagree": 0}, "on_each_pair's_order": {"agree": 1, "disagree": 0}, "mean_difference": 0.115, "mean_absolute_difference_as_percent_of_the_mean_size": 0.1, "mean_absolute_difference_in_changes_between_members_as_percent_of_their_mean_size": 11.0}}}, {"quantity": "shift from free SiBr4's Si bonded to 4 Br, in eV", "methods_and_checks": ["Plane-wave PAW DFT in VASP 6.6.1, as the difference of total energies with and without a core hole, corrected on a surface for the hole's periodic images. Each functional takes the same structure, which r²SCAN+rVV10 in our DFT code relaxed, mostly from a learned potential's proposal. Each element's binding energies are tied to one measured line, so the functionals' agreement on their size shows little, and it's their changes between members that test them. The runs have a frozen core, and on our test molecules r²SCAN's 2p shifts of Al, Si, P and S were on average 6 to 7% larger than all-electron PySCF's, by up to 0.6 eV, and some metals' were off by as large a share or more. A small shift whose initial- and final-state parts nearly cancel can be off by a larger one. A member with unlike atoms of an element gives the sort that its note names. Unless the quantity names an element, that atom can be of another element from one member to the next, as the one that binds comes first. Outside metals each face has its own zero, its vacuum level, so a change of binding energy between faces includes that of their potentials, and spectra wouldn't show it as it stands. Members can differ in their site and coverage, and their own records have the known errors."], "members": [{"member": "bare Ru(0001)", "note": "2p3/2 of Si in BrSi, bonded to Br, and to 3 Ru of the surface; counted from free SiBr4's Si bonded to 4 Br; its sort is unchecked against measurements", "r²SCAN": -5.36, "RPBE": -5.16, "PBEsol": -4.87}, {"member": "Ru(0001), with a quarter layer of O in hcp hollows (2×2)", "note": "2p3/2 of Si in Br2Si, bonded to 2 Br, and to O and Ru of the surface; counted from free SiBr4's Si bonded to 4 Br; its sort is unchecked against measurements", "r²SCAN": -4.02, "RPBE": -3.89, "PBEsol": -3.7}], "agreement": {"margin": 0.1, "all methods": {"on_each_member's_sign": {"agree": 2, "disagree": 0}, "on_each_pair's_order": {"agree": 1, "disagree": 0}}, "RPBE against r²SCAN": {"on_each_member's_sign": {"agree": 2, "disagree": 0}, "on_each_pair's_order": {"agree": 1, "disagree": 0}, "mean_difference": 0.165, "mean_absolute_difference_as_percent_of_the_mean_size": 3.5, "mean_absolute_difference_in_changes_between_members_as_percent_of_their_mean_size": 5.2}, "PBEsol against r²SCAN": {"on_each_member's_sign": {"agree": 2, "disagree": 0}, "on_each_pair's_order": {"agree": 1, "disagree": 0}, "mean_difference": 0.405, "mean_absolute_difference_as_percent_of_the_mean_size": 8.6, "mean_absolute_difference_in_changes_between_members_as_percent_of_their_mean_size": 12.7}}}, {"quantity": "Br 3d5/2 binding energy from the Fermi level, in eV", "methods_and_checks": ["Plane-wave PAW DFT in VASP 6.6.1, as the difference of total energies with and without a core hole, corrected on a surface for the hole's periodic images. Each functional takes the same structure, which r²SCAN+rVV10 in our DFT code relaxed, mostly from a learned potential's proposal. Each element's binding energies are tied to one measured line, so the functionals' agreement on their size shows little, and it's their changes between members that test them. The runs have a frozen core, and on our test molecules r²SCAN's 2p shifts of Al, Si, P and S were on average 6 to 7% larger than all-electron PySCF's, by up to 0.6 eV, and some metals' were off by as large a share or more. A small shift whose initial- and final-state parts nearly cancel can be off by a larger one. A member with unlike atoms of an element gives the sort that its note names. Unless the quantity names an element, that atom can be of another element from one member to the next, as the one that binds comes first. Outside metals each face has its own zero, its vacuum level, so a change of binding energy between faces includes that of their potentials, and spectra wouldn't show it as it stands. Members can differ in their site and coverage, and their own records have the known errors."], "members": [{"member": "bare Ru(0001)", "note": "3d5/2 of Br, bonded to 3 Ru of the surface; its sort is unchecked against measurements", "r²SCAN": 69.25, "RPBE": 69.36, "PBEsol": 69.37}, {"member": "Ru(0001), with a quarter layer of O in hcp hollows (2×2)", "note": "3d5/2 of Br, bonded to 3 Ru of the surface; its sort is unchecked against measurements", "r²SCAN": 68.91, "RPBE": 69.04, "PBEsol": 69.07}], "agreement": {"margin": 0.1, "all methods": {"on_each_member's_sign": {"agree": 2, "disagree": 0}, "on_each_pair's_order": {"agree": 1, "disagree": 0}}, "RPBE against r²SCAN": {"on_each_member's_sign": {"agree": 2, "disagree": 0}, "on_each_pair's_order": {"agree": 1, "disagree": 0}, "mean_difference": 0.12, "mean_absolute_difference_as_percent_of_the_mean_size": 0.2, "mean_absolute_difference_in_changes_between_members_as_percent_of_their_mean_size": 5.9}, "PBEsol against r²SCAN": {"on_each_member's_sign": {"agree": 2, "disagree": 0}, "on_each_pair's_order": {"agree": 1, "disagree": 0}, "mean_difference": 0.14, "mean_absolute_difference_as_percent_of_the_mean_size": 0.2, "mean_absolute_difference_in_changes_between_members_as_percent_of_their_mean_size": 11.8}}}, {"quantity": "shift from free SiBr4's Br bonded to Si, in eV", "methods_and_checks": ["Plane-wave PAW DFT in VASP 6.6.1, as the difference of total energies with and without a core hole, corrected on a surface for the hole's periodic images. Each functional takes the same structure, which r²SCAN+rVV10 in our DFT code relaxed, mostly from a learned potential's proposal. Each element's binding energies are tied to one measured line, so the functionals' agreement on their size shows little, and it's their changes between members that test them. The runs have a frozen core, and on our test molecules r²SCAN's 2p shifts of Al, Si, P and S were on average 6 to 7% larger than all-electron PySCF's, by up to 0.6 eV, and some metals' were off by as large a share or more. A small shift whose initial- and final-state parts nearly cancel can be off by a larger one. A member with unlike atoms of an element gives the sort that its note names. Unless the quantity names an element, that atom can be of another element from one member to the next, as the one that binds comes first. Outside metals each face has its own zero, its vacuum level, so a change of binding energy between faces includes that of their potentials, and spectra wouldn't show it as it stands. Members can differ in their site and coverage, and their own records have the known errors."], "members": [{"member": "bare Ru(0001)", "note": "3d5/2 of Br, bonded to 3 Ru of the surface; counted from free SiBr4's Br bonded to Si; its sort is unchecked against measurements", "r²SCAN": -2.24, "RPBE": -2.21, "PBEsol": -1.98}, {"member": "Ru(0001), with a quarter layer of O in hcp hollows (2×2)", "note": "3d5/2 of Br, bonded to 3 Ru of the surface; counted from free SiBr4's Br bonded to Si; its sort is unchecked against measurements", "r²SCAN": -2.43, "RPBE": -2.38, "PBEsol": -2.15}], "agreement": {"margin": 0.1, "all methods": {"on_each_member's_sign": {"agree": 2, "disagree": 0}, "on_each_pair's_order": {"agree": 1, "disagree": 0}}, "RPBE against r²SCAN": {"on_each_member's_sign": {"agree": 2, "disagree": 0}, "on_each_pair's_order": {"agree": 1, "disagree": 0}, "mean_difference": 0.04, "mean_absolute_difference_as_percent_of_the_mean_size": 1.7, "mean_absolute_difference_in_changes_between_members_as_percent_of_their_mean_size": 10.5}, "PBEsol against r²SCAN": {"on_each_member's_sign": {"agree": 2, "disagree": 0}, "on_each_pair's_order": {"agree": 1, "disagree": 0}, "mean_difference": 0.27, "mean_absolute_difference_as_percent_of_the_mean_size": 11.6, "mean_absolute_difference_in_changes_between_members_as_percent_of_their_mean_size": 10.5}}}, {"quantity": "shift from the substrate's own line, of a surface atom that the species has changed, in eV", "methods_and_checks": ["Plane-wave PAW DFT in VASP 6.6.1, as the difference of total energies with and without a core hole, corrected on a surface for the hole's periodic images. Each functional takes the same structure, which r²SCAN+rVV10 in our DFT code relaxed, mostly from a learned potential's proposal. Each element's binding energies are tied to one measured line, so the functionals' agreement on their size shows little, and it's their changes between members that test them. The runs have a frozen core, and on our test molecules r²SCAN's 2p shifts of Al, Si, P and S were on average 6 to 7% larger than all-electron PySCF's, by up to 0.6 eV, and some metals' were off by as large a share or more. A small shift whose initial- and final-state parts nearly cancel can be off by a larger one. A member with unlike atoms of an element gives the sort that its note names. Unless the quantity names an element, that atom can be of another element from one member to the next, as the one that binds comes first. Outside metals each face has its own zero, its vacuum level, so a change of binding energy between faces includes that of their potentials, and spectra wouldn't show it as it stands. Members can differ in their site and coverage, and their own records have the known errors."], "members": [{"member": "bare Ru(0001)", "note": "3d5/2 of surface Ru bonded to 9 Ru, and to Si of the species; its sort is unchecked against measurements", "r²SCAN": -0.38, "RPBE": -0.38, "PBEsol": -0.38}, {"member": "Ru(0001), with a quarter layer of O in hcp hollows (2×2)", "note": "3d5/2 of surface Ru bonded to 9 Ru, and to Si of the species; its sort is unchecked against measurements", "r²SCAN": -0.29, "RPBE": -0.28, "PBEsol": -0.29}], "agreement": {"margin": 0.1, "all methods": {"on_each_member's_sign": {"agree": 2, "disagree": 0}, "on_each_pair's_order": {"agree": 0, "disagree": 0, "too_close_to_tell": 1}}, "RPBE against r²SCAN": {"on_each_member's_sign": {"agree": 2, "disagree": 0}, "on_each_pair's_order": {"agree": 0, "disagree": 0, "too_close_to_tell": 1}, "mean_difference": 0.005, "mean_absolute_difference_as_percent_of_the_mean_size": 1.5, "mean_absolute_difference_in_changes_between_members_as_percent_of_their_mean_size": null}, "PBEsol against r²SCAN": {"on_each_member's_sign": {"agree": 2, "disagree": 0}, "on_each_pair's_order": {"agree": 0, "disagree": 0, "too_close_to_tell": 1}, "mean_difference": 0.0, "mean_absolute_difference_as_percent_of_the_mean_size": 0.0, "mean_absolute_difference_in_changes_between_members_as_percent_of_their_mean_size": null}}}]}